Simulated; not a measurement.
{"material": "amorphous B₀.₉Hf₀.₁O₀.₉₄N₀.₄ on 4H-SiC", "family": "amorphous insulators on GaN and silicon carbide", "design": {"channel": "4H-SiC", "host": "B", "guest": "Hf", "share": 0.1, "nitrogen": 0.3}, "what": "one periodic stack of amorphous B₀.₉Hf₀.₁O₀.₉₄N₀.₄ and 4H-SiC(0001), with two interfaces", "formula": "Hf5B49C120H24N25O58Si120", "method": "Quenched from the melt with the learned potential PET-MAD, and partly relaxed in r²SCAN with the channel's inner planes held. The barriers use this stack's line-up, HSE06 edges for the channel, and dielectric-dependent PBE0 edges for the vibrating glass. The channel is two mirrored halves, whose backs are capped with hydrogen and face each other across a gap.", "check_against_measurements": {"summary": "Barriers for holes were compared with 18 photoemission values from three groups, mostly of simple oxides on GaN. A change of insulator within one group's values was 0.63 eV off, against 1.03 eV for predicting no change, but among the metal oxides alone it was hardly better than predicting no change. Barriers for electrons failed the same check (1.6 eV off, no better than no change), and oxynitrides, the interface's own dipole and the other properties are unchecked.", "properties": {"barrier for holes": {"bar": "missed, with an error in a change of 0.63 eV, where 0.5 was allowed and predicting no change gives 1.03", "least_change_taken_as_resolved": "0.65 eV"}}, "failed": {"barrier for electrons": "an error in a change of 1.63 eV, against a bar of 0.50 and 1.60 for predicting no change"}}, "known_limit": "Against 12 measured cases on GaN and SiC, ten of this method's conduction edges were within about 0.8 eV, as often high as low. MgO's was about 3 eV too low, and that of an oxide of Al and Ti 1.5 eV too high. So a change in the barrier for electrons between insulators was no better than predicting none.", "caveats": ["By our own rule, a cell is partly crystallised if its cations' strongest Bragg peak is over half a perfect crystal's. Glassy ones have 0.15 to 0.4 of it, and some lie between.", "The hybrid's gaps of these glasses can miss those of real films by about 2 eV either way. Silica's is 9.9 eV against a measured 8.9 (Afanas'ev and Stesmans, 2000), and MgO's barriers on GaN are 2.3 eV for holes and 0.1 for electrons, against a measured 1.2 and 2.8 (Supardan and colleagues, 2019)."], "quench_ps": 13.8, "partly_crystallised": false, "strongest_bragg_peak_of_the_cations": 0.252, "barriers_ev": {"electrons": 2.654, "holes": 1.471}, "r2scan_gap_at_one_k_point_ev": 2.259, "largest_force_left_ev_angstrom": 0.058, "structure_from_learned_potential": {"lattice_angstrom": [[9.228, 5.328, 0.0], [-9.228, 5.328, 0.0], [0.0, 0.0, 47.747]], "sites_fractional": [["Si", 0.9973, 0.5074, 0.5755], ["Si", 0.164, 0.837, 0.5739], ["Si", 0.996, 0.0011, 0.5726], ["Si", 0.164, 0.3329, 0.5763], ["Si", 0.3372, 0.6622, 0.5735], ["Si", 0.3253, 0.1676, 0.5729], ["Si", 0.4952, 0.4963, 0.571], ["Si", 0.6639, 0.8374, 0.573], ["Si", 0.4951, 0.0008, 0.5735], ["Si", 0.6624, 0.3401, 0.5727], ["Si", 0.8312, 0.6709, 0.5723], ["Si", 0.8345, 0.1632, 0.5754], ["C", 0.1693, 0.6693, 0.5623], ["C", 0.3297, 0.0021, 0.5609], ["C", 0.1605, 0.1687, 0.5603], ["C", 0.3278, 0.4949, 0.5599], ["C", 0.4971, 0.8345, 0.5606], ["C", 0.4943, 0.3304, 0.5591], ["C", 0.6635, 0.6689, 0.5607], ["C", 0.8305, 0.9998, 0.5598], ["C", 0.6674, 0.1695, 0.5631], ["C", 0.8317, 0.5033, 0.56], ["C", 0.9986, 0.8365, 0.5597], ["C", 0.9984, 0.3369, 0.564], ["Si", 0.1672, 0.667, 0.5218], ["Si", 0.3323, 0.0, 0.5212], ["Si", 0.1656, 0.1676, 0.521], ["Si", 0.3314, 0.4982, 0.5208], ["Si", 0.4992, 0.8334, 0.521], ["Si", 0.4988, 0.3326, 0.5203], ["Si", 0.6666, 0.6675, 0.5209], ["Si", 0.8329, 0.9999, 0.5207], ["Si", 0.6673, 0.1672, 0.5219], ["Si", 0.8334, 0.5006, 0.5209], ["Si", 0.0001, 0.8341, 0.5206], ["Si", 0.0001, 0.3343, 0.5224], ["C", 0.1667, 0.5, 0.5081], ["C", 0.3333, 0.8333, 0.5081], ["C", 0.1667, 1.0, 0.5081], ["C", 0.3333, 0.3333, 0.5081], ["C", 0.5, 0.6667, 0.5081], ["C", 0.5, 0.1667, 0.5081], ["C", 0.6667, 0.5, 0.5081], ["C", 0.8333, 0.8333, 0.5081], ["C", 0.6667, 1.0, 0.5081], ["C", 0.8333, 0.3333, 0.5081], ["C", 0.0, 0.6667, 0.5081], ["C", 0.0, 0.1667, 0.5081], ["Si", 0.1667, 0.5, 0.4685], ["Si", 0.3333, 0.8333, 0.4685], ["Si", 0.1667, 1.0, 0.4685], ["Si", 0.3333, 0.3333, 0.4685], ["Si", 0.5, 0.6667, 0.4685], ["Si", 0.5, 0.1667, 0.4685], ["Si", 0.6667, 0.5, 0.4685], ["Si", 0.8333, 0.8333, 0.4685], ["Si", 0.6667, 1.0, 0.4685], ["Si", 0.8333, 0.3333, 0.4685], ["Si", 0.0, 0.6667, 0.4685], ["Si", 0.0, 0.1667, 0.4685], ["C", 0.1667, 0.6667, 0.4553], ["C", 0.3333, 0.0, 0.4553], ["C", 0.1667, 0.1667, 0.4553], ["C", 0.3333, 0.5, 0.4553], ["C", 0.5, 0.8333, 0.4553], ["C", 0.5, 0.3333, 0.4553], ["C", 0.6667, 0.6667, 0.4553], ["C", 0.8333, 0.0, 0.4553], ["C", 0.6667, 0.1667, 0.4553], ["C", 0.8333, 0.5, 0.4553], ["C", 0.0, 0.8333, 0.4553], ["C", 0.0, 0.3333, 0.4553], ["Si", 0.1667, 0.6667, 0.4157], ["Si", 0.3333, 0.0, 0.4157], ["Si", 0.1667, 0.1667, 0.4157], ["Si", 0.3333, 0.5, 0.4157], ["Si", 0.5, 0.8333, 0.4157], ["Si", 0.5, 0.3333, 0.4157], ["Si", 0.6667, 0.6667, 0.4157], ["Si", 0.8333, 0.0, 0.4157], ["Si", 0.6667, 0.1667, 0.4157], ["Si", 0.8333, 0.5, 0.4157], ["Si", 0.0, 0.8333, 0.4157], ["Si", 0.0, 0.3333, 0.4157], ["C", 1.0, 0.5, 0.4027], ["C", 0.1667, 0.8333, 0.4027], ["C", 0.0, 0.0, 0.4027], ["C", 0.1667, 0.3333, 0.4027], ["C", 0.3333, 0.6667, 0.4027], ["C", 0.3333, 0.1667, 0.4027], ["C", 0.5, 0.5, 0.4027], ["C", 0.6667, 0.8333, 0.4027], ["C", 0.5, 1.0, 0.4027], ["C", 0.6667, 0.3333, 0.4027], ["C", 0.8333, 0.6667, 0.4027], ["C", 0.8333, 0.1667, 0.4027], ["Si", 1.0, 0.5, 0.363], ["Si", 0.1667, 0.8333, 0.363], ["Si", 0.0, 0.0, 0.363], ["Si", 0.1667, 0.3333, 0.363], ["Si", 0.3333, 0.6667, 0.363], ["Si", 0.3333, 0.1667, 0.363], ["Si", 0.5, 0.5, 0.363], ["Si", 0.6667, 0.8333, 0.363], ["Si", 0.5, 1.0, 0.363], ["Si", 0.6667, 0.3333, 0.363], ["Si", 0.8333, 0.6667, 0.363], ["Si", 0.8333, 0.1667, 0.363], ["C", 0.1667, 0.6667, 0.3498], ["C", 0.3333, 0.0, 0.3498], ["C", 0.1667, 0.1667, 0.3498], ["C", 0.3333, 0.5, 0.3498], ["C", 0.5, 0.8333, 0.3498], ["C", 0.5, 0.3333, 0.3498], ["C", 0.6667, 0.6667, 0.3498], ["C", 0.8333, 0.0, 0.3498], ["C", 0.6667, 0.1667, 0.3498], ["C", 0.8333, 0.5, 0.3498], ["C", 0.0, 0.8333, 0.3498], ["C", 0.0, 0.3333, 0.3498], ["H", 0.1667, 0.6667, 0.3274], ["H", 0.3333, 0.0, 0.3274], ["H", 0.1667, 0.1667, 0.3274], ["H", 0.3333, 0.5, 0.3274], ["H", 0.5, 0.8333, 0.3274], ["H", 0.5, 0.3333, 0.3274], ["H", 0.6667, 0.6667, 0.3274], ["H", 0.8333, 0.0, 0.3274], ["H", 0.6667, 0.1667, 0.3274], ["H", 0.8333, 0.5, 0.3274], ["H", 0.0, 0.8333, 0.3274], ["H", 0.0, 0.3333, 0.3274], ["Si", 0.9939, 0.4929, 0.9995], ["Si", 0.1576, 0.8279, 0.9982], ["Si", 0.0013, 0.0076, 0.0009], ["Si", 0.1651, 0.3361, 0.0006], ["Si", 0.3373, 0.678, 0.9981], ["Si", 0.325, 0.1626, 0.0003], ["Si", 0.5019, 0.4994, 0.9977], ["Si", 0.6664, 0.8296, 0.001], ["Si", 0.5021, 0.0003, 0.0015], ["Si", 0.6676, 0.3245, 0.9977], ["Si", 0.8317, 0.6721, 0.0029], ["Si", 0.8335, 0.163, 0.0015], ["C", 0.1633, 0.6638, 0.0111], ["C", 0.3287, 0.9956, 0.0122], ["C", 0.1674, 0.1712, 0.0148], ["C", 0.3356, 0.5051, 0.01], ["C", 0.502, 0.8341, 0.0136], ["C", 0.4995, 0.3296, 0.0101], ["C", 0.6611, 0.6625, 0.0145], ["C", 0.8314, 0.9967, 0.0136], ["C", 0.6674, 0.1647, 0.0142], ["C", 0.8296, 0.499, 0.0119], ["C", 0.0015, 0.8385, 0.0136], ["C", 0.9991, 0.3329, 0.0147], ["Si", 0.166, 0.666, 0.0519], ["Si", 0.3317, 0.9987, 0.0523], ["Si", 0.1667, 0.1675, 0.0534], ["Si", 0.334, 0.5014, 0.0517], ["Si", 0.5004, 0.8333, 0.053], ["Si", 0.5005, 0.3329, 0.0517], ["Si", 0.6648, 0.6654, 0.0534], ["Si", 0.8331, 0.9996, 0.0531], ["Si", 0.6671, 0.1667, 0.0532], ["Si", 0.8322, 0.4989, 0.0523], ["Si", 0.0013, 0.8351, 0.053], ["Si", 1.0, 0.3334, 0.0533], ["C", 0.1667, 0.5, 0.0658], ["C", 0.3333, 0.8333, 0.0658], ["C", 0.1667, 1.0, 0.0658], ["C", 0.3333, 0.3333, 0.0658], ["C", 0.5, 0.6667, 0.0658], ["C", 0.5, 0.1667, 0.0658], ["C", 0.6667, 0.5, 0.0658], ["C", 0.8333, 0.8333, 0.0658], ["C", 0.6667, 1.0, 0.0658], ["C", 0.8333, 0.3333, 0.0658], ["C", 0.0, 0.6667, 0.0658], ["C", 0.0, 0.1667, 0.0658], ["Si", 0.1667, 0.5, 0.1055], ["Si", 0.3333, 0.8333, 0.1055], ["Si", 0.1667, 1.0, 0.1055], ["Si", 0.3333, 0.3333, 0.1055], ["Si", 0.5, 0.6667, 0.1055], ["Si", 0.5, 0.1667, 0.1055], ["Si", 0.6667, 0.5, 0.1055], ["Si", 0.8333, 0.8333, 0.1055], ["Si", 0.6667, 1.0, 0.1055], ["Si", 0.8333, 0.3333, 0.1055], ["Si", 0.0, 0.6667, 0.1055], ["Si", 0.0, 0.1667, 0.1055], ["C", 0.1667, 0.6667, 0.1187], ["C", 0.3333, 0.0, 0.1187], ["C", 0.1667, 0.1667, 0.1187], ["C", 0.3333, 0.5, 0.1187], ["C", 0.5, 0.8333, 0.1187], ["C", 0.5, 0.3333, 0.1187], ["C", 0.6667, 0.6667, 0.1187], ["C", 0.8333, 0.0, 0.1187], ["C", 0.6667, 0.1667, 0.1187], ["C", 0.8333, 0.5, 0.1187], ["C", 0.0, 0.8333, 0.1187], ["C", 0.0, 0.3333, 0.1187], ["Si", 0.1667, 0.6667, 0.1582], ["Si", 0.3333, 0.0, 0.1582], ["Si", 0.1667, 0.1667, 0.1582], ["Si", 0.3333, 0.5, 0.1582], ["Si", 0.5, 0.8333, 0.1582], ["Si", 0.5, 0.3333, 0.1582], ["Si", 0.6667, 0.6667, 0.1582], ["Si", 0.8333, 0.0, 0.1582], ["Si", 0.6667, 0.1667, 0.1582], ["Si", 0.8333, 0.5, 0.1582], ["Si", 0.0, 0.8333, 0.1582], ["Si", 0.0, 0.3333, 0.1582], ["C", 1.0, 0.5, 0.1713], ["C", 0.1667, 0.8333, 0.1713], ["C", 0.0, 0.0, 0.1713], ["C", 0.1667, 0.3333, 0.1713], ["C", 0.3333, 0.6667, 0.1713], ["C", 0.3333, 0.1667, 0.1713], ["C", 0.5, 0.5, 0.1713], ["C", 0.6667, 0.8333, 0.1713], ["C", 0.5, 1.0, 0.1713], ["C", 0.6667, 0.3333, 0.1713], ["C", 0.8333, 0.6667, 0.1713], ["C", 0.8333, 0.1667, 0.1713], ["Si", 1.0, 0.5, 0.2109], ["Si", 0.1667, 0.8333, 0.2109], ["Si", 0.0, 0.0, 0.2109], ["Si", 0.1667, 0.3333, 0.2109], ["Si", 0.3333, 0.6667, 0.2109], ["Si", 0.3333, 0.1667, 0.2109], ["Si", 0.5, 0.5, 0.2109], ["Si", 0.6667, 0.8333, 0.2109], ["Si", 0.5, 1.0, 0.2109], ["Si", 0.6667, 0.3333, 0.2109], ["Si", 0.8333, 0.6667, 0.2109], ["Si", 0.8333, 0.1667, 0.2109], ["C", 0.1667, 0.6667, 0.2241], ["C", 0.3333, 0.0, 0.2241], ["C", 0.1667, 0.1667, 0.2241], ["C", 0.3333, 0.5, 0.2241], ["C", 0.5, 0.8333, 0.2241], ["C", 0.5, 0.3333, 0.2241], ["C", 0.6667, 0.6667, 0.2241], ["C", 0.8333, 0.0, 0.2241], ["C", 0.6667, 0.1667, 0.2241], ["C", 0.8333, 0.5, 0.2241], ["C", 0.0, 0.8333, 0.2241], ["C", 0.0, 0.3333, 0.2241], ["H", 0.1667, 0.6667, 0.2465], ["H", 0.3333, 0.0, 0.2465], ["H", 0.1667, 0.1667, 0.2465], ["H", 0.3333, 0.5, 0.2465], ["H", 0.5, 0.8333, 0.2465], ["H", 0.5, 0.3333, 0.2465], ["H", 0.6667, 0.6667, 0.2465], ["H", 0.8333, 0.0, 0.2465], ["H", 0.6667, 0.1667, 0.2465], ["H", 0.8333, 0.5, 0.2465], ["H", 0.0, 0.8333, 0.2465], ["H", 0.0, 0.3333, 0.2465], ["B", 0.9548, 0.4845, 0.6373], ["B", 0.7622, 0.6334, 0.7825], ["B", 0.2614, 0.7807, 0.8364], ["O", 0.9554, 0.3085, 0.8361], ["B", 0.2719, 0.2719, 0.6233], ["N", 0.3726, 0.9915, 0.6524], ["O", 0.8304, 0.7845, 0.6695], ["O", 0.2344, 0.6875, 0.7037], ["O", 0.7531, 0.4575, 0.7103], ["O", 0.5408, 0.1263, 0.922], ["N", 0.8656, 0.1838, 0.9647], ["O", 0.0009, 0.3837, 0.6401], ["B", 0.228, 0.4799, 0.6856], ["B", 0.418, 0.0295, 0.68], ["B", 0.2832, 0.5922, 0.8588], ["B", 0.2224, 0.9937, 0.7649], ["B", 0.4365, 0.997, 0.9102], ["O", 0.4692, 0.7524, 0.7202], ["O", 0.3736, 0.6431, 0.6069], ["O", 0.6602, 0.4936, 0.7904], ["B", 0.7589, 0.0168, 0.8171], ["N", 0.6309, 0.6684, 0.7008], ["B", 0.3358, 0.7389, 0.7258], ["N", 0.695, 0.6557, 0.9284], ["B", 0.417, 0.8609, 0.9513], ["O", 0.5125, 0.5034, 0.9631], ["Hf", 0.7319, 0.5537, 0.6772], ["O", 0.2378, 0.4688, 0.657], ["B", 0.2205, 0.9757, 0.8168], ["O", 0.4624, 0.3538, 0.6929], ["O", 0.3551, 0.2739, 0.8551], ["N", 0.3552, 0.5062, 0.7023], ["B", 0.4847, 0.1646, 0.764], ["O", 0.6474, 0.3684, 0.6061], ["B", 0.8406, 0.3089, 0.9614], ["B", 0.7313, 0.7328, 0.9557], ["O", 0.9779, 0.1021, 0.7391], ["O", 0.9857, 0.0068, 0.6078], ["N", 0.0045, 0.5549, 0.7316], ["O", 0.4667, 0.4365, 0.9148], ["O", 0.8566, 0.6845, 0.6069], ["O", 0.3423, 0.1268, 0.7591], ["O", 0.9535, 0.4492, 0.9659], ["B", 0.2615, 0.9612, 0.869], ["O", 0.4643, 0.6734, 0.7917], ["O", 0.0731, 0.9938, 0.6711], ["N", 0.5549, 0.224, 0.7904], ["O", 0.3484, 0.0468, 0.7039], ["O", 0.7102, 0.7291, 0.7809], ["B", 0.8476, 0.4451, 0.7263], ["O", 0.8269, 0.7074, 0.97], ["N", 0.302, 0.1712, 0.6085], ["O", 0.1551, 0.176, 0.9049], ["O", 0.1257, 0.9202, 0.743], ["B", 0.7544, 0.798, 0.6942], ["B", 0.6446, 0.1987, 0.8085], ["O", 0.5452, 0.9046, 0.6454], ["N", 0.744, 0.3499, 0.8207], ["O", 0.0936, 0.4426, 0.6973], ["O", 0.898, 0.6685, 0.7754], ["O", 0.8897, 0.5277, 0.6568], ["N", 0.1433, 0.9766, 0.9297], ["O", 0.5406, 0.6813, 0.6421], ["O", 0.6712, 0.8095, 0.9662], ["N", 0.5616, 0.1414, 0.7412], ["B", 0.6135, 0.7564, 0.7943], ["O", 0.3904, 0.8662, 0.9234], ["N", 0.179, 0.3289, 0.614], ["O", 0.2842, 0.732, 0.8102], ["O", 0.742, 0.0699, 0.7309], ["B", 0.4637, 0.5978, 0.6197], ["B", 0.2325, 0.1993, 0.8394], ["B", 0.8542, 0.046, 0.7244], ["B", 0.9023, 0.0552, 0.6223], ["O", 0.2916, 0.7648, 0.7502], ["O", 0.2088, 0.0981, 0.8202], ["B", 0.0055, 0.1857, 0.9628], ["Hf", 0.1981, 0.0007, 0.6362], ["B", 0.1472, 0.0434, 0.9038], ["N", 0.4984, 0.4937, 0.6072], ["N", 0.8307, 0.3262, 0.7443], ["N", 0.9673, 0.7143, 0.921], ["N", 0.8555, 0.949, 0.7013], ["B", 0.0784, 0.8247, 0.9377], ["O", 0.6643, 0.854, 0.6072], ["O", 0.3566, 0.7273, 0.9645], ["O", 0.5534, 0.0726, 0.6914], ["N", 0.0187, 0.0535, 0.9649], ["O", 0.2617, 0.5068, 0.8809], ["N", 0.5056, 1.0, 0.9654], ["O", 0.2519, 0.702, 0.8597], ["B", 0.3498, 0.3692, 0.7046], ["O", 0.4781, 0.9983, 0.6072], ["O", 0.8815, 0.0253, 0.65], ["B", 0.1335, 0.3961, 0.6369], ["B", 0.3655, 0.6601, 0.8114], ["N", 0.1943, 0.9132, 0.7897], ["B", 0.8315, 0.673, 0.9218], ["O", 0.1269, 0.8071, 0.9642], ["B", 0.4456, 0.345, 0.6642], ["O", 0.383, 0.9978, 0.8844], ["O", 0.6627, 0.8774, 0.8106], ["B", 0.4901, 0.091, 0.7154], ["N", 0.1251, 0.8275, 0.61], ["B", 0.5787, 0.4293, 0.6201], ["B", 0.9884, 0.6899, 0.6114], ["O", 0.1298, 0.2419, 0.8444], ["B", 0.6595, 0.3753, 0.8001], ["O", 0.1554, 0.9871, 0.8783], ["B", 0.1559, 0.0662, 0.9538], ["O", 0.1356, 0.3163, 0.9661], ["Hf", 0.308, 0.3545, 0.8879], ["N", 0.7204, 0.1265, 0.816], ["N", 0.9908, 0.5539, 0.6101], ["O", 0.3471, 0.5769, 0.8345], ["B", 0.9682, 0.4387, 0.7554], ["O", 0.3068, 0.271, 0.6522], ["Hf", 0.0966, 0.0434, 0.7155], ["B", 0.8235, 0.2762, 0.8257], ["N", 0.5762, 0.4196, 0.6497], ["B", 0.7167, 0.1764, 0.7403], ["B", 0.1072, 0.5625, 0.7106], ["B", 0.918, 0.9506, 0.6699], ["B", 0.4694, 0.9663, 0.6349], ["B", 0.4892, 0.6455, 0.7077], ["N", 0.2492, 0.9068, 0.8402], ["O", 0.2899, 0.1437, 0.9662], ["Hf", 0.1036, 0.7088, 0.7707], ["B", 0.9926, 0.2009, 0.8354], ["N", 0.6892, 0.2802, 0.962], ["O", 0.8502, 0.1356, 0.6091], ["O", 0.8984, 0.0618, 0.8267], ["B", 0.5536, 0.5249, 0.9349], ["B", 0.578, 0.1353, 0.9499], ["O", 0.2311, 0.2481, 0.7127], ["O", 0.0389, 0.4911, 0.7792], ["B", 0.5863, 0.8194, 0.6319]]}, "structure_after_r2scan": {"lattice_angstrom": [[9.228, 5.328, 0.0], [-9.228, 5.328, 0.0], [0.0, 0.0, 47.747]], "sites_fractional": [["Si", 0.0001, 0.5057, 0.5754], ["Si", 0.1666, 0.8353, 0.5744], ["Si", 0.9989, 0.9999, 0.5727], ["Si", 0.1678, 0.3315, 0.5765], ["Si", 0.3404, 0.6618, 0.5739], ["Si", 0.3288, 0.1664, 0.573], ["Si", 0.4984, 0.4962, 0.5715], ["Si", 0.6671, 0.8369, 0.5731], ["Si", 0.4974, 0.9992, 0.5739], ["Si", 0.6653, 0.3391, 0.5728], ["Si", 0.8343, 0.6696, 0.5725], ["Si", 0.8376, 0.1618, 0.5761], ["C", 0.172, 0.6682, 0.5622], ["C", 0.3324, 0.0007, 0.561], ["C", 0.1635, 0.1674, 0.5603], ["C", 0.3307, 0.4946, 0.56], ["C", 0.4998, 0.834, 0.5606], ["C", 0.4971, 0.3303, 0.5592], ["C", 0.6665, 0.6683, 0.5608], ["C", 0.8332, 0.9993, 0.5599], ["C", 0.6696, 0.1682, 0.5635], ["C", 0.8342, 0.5021, 0.5599], ["C", 0.0011, 0.8352, 0.5598], ["C", 0.0008, 0.3354, 0.5641], ["Si", 0.168, 0.6671, 0.5219], ["Si", 0.3324, 0.9996, 0.5213], ["Si", 0.166, 0.1674, 0.5212], ["Si", 0.3318, 0.4981, 0.521], ["Si", 0.4996, 0.8333, 0.5212], ["Si", 0.499, 0.3325, 0.5205], ["Si", 0.6672, 0.6673, 0.521], ["Si", 0.8333, 0.9999, 0.5209], ["Si", 0.6678, 0.167, 0.5221], ["Si", 0.8337, 0.5003, 0.521], ["Si", 0.0004, 0.834, 0.5208], ["Si", 0.0004, 0.3339, 0.5225], ["C", 0.1667, 0.5, 0.5081], ["C", 0.3333, 0.8333, 0.5081], ["C", 0.1667, 1.0, 0.5081], ["C", 0.3333, 0.3333, 0.5081], ["C", 0.5, 0.6667, 0.5081], ["C", 0.5, 0.1667, 0.5081], ["C", 0.6667, 0.5, 0.5081], ["C", 0.8333, 0.8333, 0.5081], ["C", 0.6667, 1.0, 0.5081], ["C", 0.8333, 0.3333, 0.5081], ["C", 0.0, 0.6667, 0.5081], ["C", 0.0, 0.1667, 0.5081], ["Si", 0.1667, 0.5, 0.4685], ["Si", 0.3333, 0.8333, 0.4685], ["Si", 0.1667, 1.0, 0.4685], ["Si", 0.3333, 0.3333, 0.4685], ["Si", 0.5, 0.6667, 0.4685], ["Si", 0.5, 0.1667, 0.4685], ["Si", 0.6667, 0.5, 0.4685], ["Si", 0.8333, 0.8333, 0.4685], ["Si", 0.6667, 1.0, 0.4685], ["Si", 0.8333, 0.3333, 0.4685], ["Si", 0.0, 0.6667, 0.4685], ["Si", 0.0, 0.1667, 0.4685], ["C", 0.1667, 0.6667, 0.4553], ["C", 0.3333, 0.0, 0.4553], ["C", 0.1667, 0.1667, 0.4553], ["C", 0.3333, 0.5, 0.4553], ["C", 0.5, 0.8333, 0.4553], ["C", 0.5, 0.3333, 0.4553], ["C", 0.6667, 0.6667, 0.4553], ["C", 0.8333, 0.0, 0.4553], ["C", 0.6667, 0.1667, 0.4553], ["C", 0.8333, 0.5, 0.4553], ["C", 0.0, 0.8333, 0.4553], ["C", 0.0, 0.3333, 0.4553], ["Si", 0.1667, 0.6667, 0.4157], ["Si", 0.3333, 0.0, 0.4157], ["Si", 0.1667, 0.1667, 0.4157], ["Si", 0.3333, 0.5, 0.4157], ["Si", 0.5, 0.8333, 0.4157], ["Si", 0.5, 0.3333, 0.4157], ["Si", 0.6667, 0.6667, 0.4157], ["Si", 0.8333, 0.0, 0.4157], ["Si", 0.6667, 0.1667, 0.4157], ["Si", 0.8333, 0.5, 0.4157], ["Si", 0.0, 0.8333, 0.4157], ["Si", 0.0, 0.3333, 0.4157], ["C", 1.0, 0.5, 0.4027], ["C", 0.1667, 0.8333, 0.4027], ["C", 0.0, 0.0, 0.4027], ["C", 0.1667, 0.3333, 0.4027], ["C", 0.3333, 0.6667, 0.4027], ["C", 0.3333, 0.1667, 0.4027], ["C", 0.5, 0.5, 0.4027], ["C", 0.6667, 0.8333, 0.4027], ["C", 0.5, 1.0, 0.4027], ["C", 0.6667, 0.3333, 0.4027], ["C", 0.8333, 0.6667, 0.4027], ["C", 0.8333, 0.1667, 0.4027], ["Si", 1.0, 0.5, 0.363], ["Si", 0.1667, 0.8333, 0.363], ["Si", 0.0, 0.0, 0.363], ["Si", 0.1667, 0.3333, 0.363], ["Si", 0.3333, 0.6667, 0.363], ["Si", 0.3333, 0.1667, 0.363], ["Si", 0.5, 0.5, 0.363], ["Si", 0.6667, 0.8333, 0.363], ["Si", 0.5, 1.0, 0.363], ["Si", 0.6667, 0.3333, 0.363], ["Si", 0.8333, 0.6667, 0.363], ["Si", 0.8333, 0.1667, 0.363], ["C", 0.1667, 0.6667, 0.3498], ["C", 0.3333, 0.0, 0.3498], ["C", 0.1667, 0.1667, 0.3498], ["C", 0.3333, 0.5, 0.3498], ["C", 0.5, 0.8333, 0.3498], ["C", 0.5, 0.3333, 0.3498], ["C", 0.6667, 0.6667, 0.3498], ["C", 0.8333, 0.0, 0.3498], ["C", 0.6667, 0.1667, 0.3498], ["C", 0.8333, 0.5, 0.3498], ["C", 0.0, 0.8333, 0.3498], ["C", 0.0, 0.3333, 0.3498], ["H", 0.1667, 0.6667, 0.3274], ["H", 0.3333, 0.0, 0.3274], ["H", 0.1667, 0.1667, 0.3274], ["H", 0.3333, 0.5, 0.3274], ["H", 0.5, 0.8333, 0.3274], ["H", 0.5, 0.3333, 0.3274], ["H", 0.6667, 0.6667, 0.3274], ["H", 0.8333, 0.0, 0.3274], ["H", 0.6667, 0.1667, 0.3274], ["H", 0.8333, 0.5, 0.3274], ["H", 0.0, 0.8333, 0.3274], ["H", 0.0, 0.3333, 0.3274], ["Si", 0.9958, 0.4938, 0.9997], ["Si", 0.1585, 0.827, 0.9984], ["Si", 0.0018, 0.0063, 0.0005], ["Si", 0.1657, 0.3355, 0.0005], ["Si", 0.338, 0.6773, 0.9985], ["Si", 0.3254, 0.1618, 0.0002], ["Si", 0.5022, 0.4984, 0.9975], ["Si", 0.6667, 0.8292, 0.0009], ["Si", 0.5021, 0.9999, 0.0019], ["Si", 0.6688, 0.3246, 0.998], ["Si", 0.8329, 0.6724, 0.0027], ["Si", 0.8339, 0.1628, 0.0013], ["C", 0.1645, 0.6635, 0.0115], ["C", 0.3293, 0.9955, 0.0124], ["C", 0.1677, 0.1705, 0.0147], ["C", 0.3362, 0.5046, 0.01], ["C", 0.5029, 0.8337, 0.0139], ["C", 0.4998, 0.3291, 0.0102], ["C", 0.6615, 0.6617, 0.0144], ["C", 0.8321, 0.9965, 0.0134], ["C", 0.6681, 0.1646, 0.0145], ["C", 0.8309, 0.4996, 0.012], ["C", 0.0025, 0.8379, 0.0138], ["C", 0.9997, 0.3327, 0.0148], ["Si", 0.1661, 0.6657, 0.052], ["Si", 0.3316, 0.9986, 0.0523], ["Si", 0.1667, 0.1672, 0.0532], ["Si", 0.334, 0.5011, 0.0516], ["Si", 0.5007, 0.8331, 0.053], ["Si", 0.5004, 0.3327, 0.0516], ["Si", 0.6647, 0.6651, 0.0531], ["Si", 0.8331, 0.9994, 0.0529], ["Si", 0.6672, 0.1665, 0.0532], ["Si", 0.8322, 0.4991, 0.0522], ["Si", 0.0015, 0.8352, 0.0529], ["Si", 0.0001, 0.3334, 0.0532], ["C", 0.1667, 0.5, 0.0658], ["C", 0.3333, 0.8333, 0.0658], ["C", 0.1667, 1.0, 0.0658], ["C", 0.3333, 0.3333, 0.0658], ["C", 0.5, 0.6667, 0.0658], ["C", 0.5, 0.1667, 0.0658], ["C", 0.6667, 0.5, 0.0658], ["C", 0.8333, 0.8333, 0.0658], ["C", 0.6667, 1.0, 0.0658], ["C", 0.8333, 0.3333, 0.0658], ["C", 0.0, 0.6667, 0.0658], ["C", 0.0, 0.1667, 0.0658], ["Si", 0.1667, 0.5, 0.1055], ["Si", 0.3333, 0.8333, 0.1055], ["Si", 0.1667, 1.0, 0.1055], ["Si", 0.3333, 0.3333, 0.1055], ["Si", 0.5, 0.6667, 0.1055], ["Si", 0.5, 0.1667, 0.1055], ["Si", 0.6667, 0.5, 0.1055], ["Si", 0.8333, 0.8333, 0.1055], ["Si", 0.6667, 1.0, 0.1055], ["Si", 0.8333, 0.3333, 0.1055], ["Si", 0.0, 0.6667, 0.1055], ["Si", 0.0, 0.1667, 0.1055], ["C", 0.1667, 0.6667, 0.1187], ["C", 0.3333, 0.0, 0.1187], ["C", 0.1667, 0.1667, 0.1187], ["C", 0.3333, 0.5, 0.1187], ["C", 0.5, 0.8333, 0.1187], ["C", 0.5, 0.3333, 0.1187], ["C", 0.6667, 0.6667, 0.1187], ["C", 0.8333, 0.0, 0.1187], ["C", 0.6667, 0.1667, 0.1187], ["C", 0.8333, 0.5, 0.1187], ["C", 0.0, 0.8333, 0.1187], ["C", 0.0, 0.3333, 0.1187], ["Si", 0.1667, 0.6667, 0.1582], ["Si", 0.3333, 0.0, 0.1582], ["Si", 0.1667, 0.1667, 0.1582], ["Si", 0.3333, 0.5, 0.1582], ["Si", 0.5, 0.8333, 0.1582], ["Si", 0.5, 0.3333, 0.1582], ["Si", 0.6667, 0.6667, 0.1582], ["Si", 0.8333, 0.0, 0.1582], ["Si", 0.6667, 0.1667, 0.1582], ["Si", 0.8333, 0.5, 0.1582], ["Si", 0.0, 0.8333, 0.1582], ["Si", 0.0, 0.3333, 0.1582], ["C", 1.0, 0.5, 0.1713], ["C", 0.1667, 0.8333, 0.1713], ["C", 0.0, 0.0, 0.1713], ["C", 0.1667, 0.3333, 0.1713], ["C", 0.3333, 0.6667, 0.1713], ["C", 0.3333, 0.1667, 0.1713], ["C", 0.5, 0.5, 0.1713], ["C", 0.6667, 0.8333, 0.1713], ["C", 0.5, 1.0, 0.1713], ["C", 0.6667, 0.3333, 0.1713], ["C", 0.8333, 0.6667, 0.1713], ["C", 0.8333, 0.1667, 0.1713], ["Si", 1.0, 0.5, 0.2109], ["Si", 0.1667, 0.8333, 0.2109], ["Si", 0.0, 0.0, 0.2109], ["Si", 0.1667, 0.3333, 0.2109], ["Si", 0.3333, 0.6667, 0.2109], ["Si", 0.3333, 0.1667, 0.2109], ["Si", 0.5, 0.5, 0.2109], ["Si", 0.6667, 0.8333, 0.2109], ["Si", 0.5, 1.0, 0.2109], ["Si", 0.6667, 0.3333, 0.2109], ["Si", 0.8333, 0.6667, 0.2109], ["Si", 0.8333, 0.1667, 0.2109], ["C", 0.1667, 0.6667, 0.2241], ["C", 0.3333, 0.0, 0.2241], ["C", 0.1667, 0.1667, 0.2241], ["C", 0.3333, 0.5, 0.2241], ["C", 0.5, 0.8333, 0.2241], ["C", 0.5, 0.3333, 0.2241], ["C", 0.6667, 0.6667, 0.2241], ["C", 0.8333, 0.0, 0.2241], ["C", 0.6667, 0.1667, 0.2241], ["C", 0.8333, 0.5, 0.2241], ["C", 0.0, 0.8333, 0.2241], ["C", 0.0, 0.3333, 0.2241], ["H", 0.1667, 0.6667, 0.2465], ["H", 0.3333, 0.0, 0.2465], ["H", 0.1667, 0.1667, 0.2465], ["H", 0.3333, 0.5, 0.2465], ["H", 0.5, 0.8333, 0.2465], ["H", 0.5, 0.3333, 0.2465], ["H", 0.6667, 0.6667, 0.2465], ["H", 0.8333, 0.0, 0.2465], ["H", 0.6667, 0.1667, 0.2465], ["H", 0.8333, 0.5, 0.2465], ["H", 0.0, 0.8333, 0.2465], ["H", 0.0, 0.3333, 0.2465], ["B", 0.9702, 0.4869, 0.6372], ["B", 0.7962, 0.6351, 0.7846], ["B", 0.3068, 0.7744, 0.8419], ["O", 0.0167, 0.3256, 0.8324], ["B", 0.2822, 0.2716, 0.6233], ["N", 0.388, 0.9971, 0.6535], ["O", 0.8478, 0.7811, 0.6691], ["O", 0.2485, 0.6654, 0.6994], ["O", 0.7611, 0.4391, 0.7093], ["O", 0.5653, 0.1249, 0.9221], ["N", 0.8683, 0.1853, 0.9647], ["O", 0.0165, 0.3873, 0.6404], ["B", 0.247, 0.4781, 0.6851], ["B", 0.4365, 0.0321, 0.6811], ["B", 0.2889, 0.5767, 0.8686], ["B", 0.2557, 0.9865, 0.7668], ["B", 0.4607, 0.9964, 0.9103], ["O", 0.4874, 0.7473, 0.7157], ["O", 0.3784, 0.6439, 0.6071], ["O", 0.6897, 0.4988, 0.7928], ["B", 0.8157, 0.0345, 0.8149], ["N", 0.6512, 0.6602, 0.7007], ["B", 0.3525, 0.7284, 0.7212], ["N", 0.6971, 0.655, 0.9287], ["B", 0.4256, 0.8605, 0.9518], ["O", 0.5131, 0.5012, 0.963], ["Hf", 0.746, 0.5468, 0.6773], ["O", 0.2556, 0.4754, 0.6561], ["B", 0.2577, 0.96, 0.8175], ["O", 0.473, 0.3379, 0.6929], ["O", 0.3968, 0.2637, 0.8551], ["N", 0.3733, 0.4966, 0.7011], ["B", 0.5155, 0.1632, 0.7655], ["O", 0.6527, 0.3691, 0.606], ["B", 0.846, 0.3124, 0.9613], ["B", 0.7331, 0.7342, 0.9556], ["O", 0.9938, 0.0809, 0.7413], ["O", 0.991, 0.0053, 0.6077], ["N", 0.018, 0.5475, 0.7281], ["O", 0.4763, 0.4333, 0.9144], ["O", 0.8616, 0.6822, 0.607], ["O", 0.3711, 0.123, 0.7622], ["O", 0.9582, 0.4523, 0.9661], ["B", 0.2863, 0.9537, 0.8695], ["O", 0.5361, 0.6504, 0.8097], ["O", 0.0901, 0.9929, 0.6715], ["N", 0.5974, 0.2306, 0.7904], ["O", 0.3664, 0.0398, 0.7058], ["O", 0.7702, 0.7482, 0.7878], ["B", 0.8613, 0.4324, 0.7244], ["O", 0.8308, 0.7138, 0.9702], ["N", 0.3097, 0.169, 0.6086], ["O", 0.187, 0.1748, 0.9022], ["O", 0.1533, 0.9182, 0.745], ["B", 0.7738, 0.7923, 0.694], ["B", 0.7068, 0.2154, 0.8039], ["O", 0.5611, 0.9124, 0.6456], ["N", 0.803, 0.3651, 0.8167], ["O", 0.1081, 0.4218, 0.6973], ["O", 0.9213, 0.6574, 0.7734], ["O", 0.911, 0.5343, 0.6572], ["N", 0.1449, 0.9721, 0.9297], ["O", 0.5468, 0.6844, 0.6422], ["O", 0.671, 0.8093, 0.9662], ["N", 0.5842, 0.1332, 0.7422], ["B", 0.6711, 0.7627, 0.8034], ["O", 0.4091, 0.8648, 0.9236], ["N", 0.1879, 0.3278, 0.614], ["O", 0.378, 0.7439, 0.8209], ["O", 0.7639, 0.062, 0.7316], ["B", 0.468, 0.5981, 0.6203], ["B", 0.2798, 0.1931, 0.8384], ["B", 0.8735, 0.0346, 0.7256], ["B", 0.9103, 0.0541, 0.6228], ["O", 0.3098, 0.7579, 0.7453], ["O", 0.2474, 0.0846, 0.8202], ["B", 0.0077, 0.1856, 0.9623], ["Hf", 0.2114, 0.0005, 0.6366], ["B", 0.1672, 0.0373, 0.903], ["N", 0.5028, 0.4938, 0.6078], ["N", 0.8531, 0.3196, 0.7432], ["N", 0.9677, 0.7095, 0.9217], ["N", 0.8739, 0.9426, 0.7015], ["B", 0.0792, 0.8204, 0.9379], ["O", 0.6715, 0.8551, 0.6072], ["O", 0.359, 0.7272, 0.9652], ["O", 0.5736, 0.076, 0.6916], ["N", 0.0208, 0.0537, 0.9646], ["O", 0.2352, 0.474, 0.8881], ["N", 0.5097, 1.0, 0.9661], ["O", 0.2595, 0.6864, 0.8652], ["B", 0.3636, 0.3582, 0.7046], ["O", 0.477, 0.9923, 0.6075], ["O", 0.8942, 0.023, 0.6506], ["B", 0.1483, 0.399, 0.6367], ["B", 0.4356, 0.6561, 0.8265], ["N", 0.2334, 0.8963, 0.7902], ["B", 0.8327, 0.6702, 0.9217], ["O", 0.1271, 0.8036, 0.9647], ["B", 0.4578, 0.3416, 0.6642], ["O", 0.4101, 0.9992, 0.8847], ["O", 0.7064, 0.8956, 0.8134], ["B", 0.5108, 0.0856, 0.7165], ["N", 0.1307, 0.8256, 0.6106], ["B", 0.586, 0.4316, 0.6202], ["B", 0.9931, 0.6878, 0.612], ["O", 0.185, 0.2505, 0.842], ["B", 0.699, 0.3821, 0.8002], ["O", 0.1766, 0.9731, 0.8786], ["B", 0.1574, 0.0647, 0.9533], ["O", 0.1375, 0.3156, 0.9662], ["Hf", 0.3298, 0.3532, 0.8847], ["N", 0.793, 0.1507, 0.808], ["N", 0.9964, 0.552, 0.6099], ["O", 0.3912, 0.5705, 0.8503], ["B", 0.9918, 0.4356, 0.7526], ["O", 0.3186, 0.2712, 0.6521], ["Hf", 0.1172, 0.035, 0.7167], ["B", 0.8886, 0.2964, 0.8201], ["N", 0.5877, 0.422, 0.6497], ["B", 0.7393, 0.1693, 0.7404], ["B", 0.1178, 0.5448, 0.7079], ["B", 0.9343, 0.9483, 0.6702], ["B", 0.4801, 0.9688, 0.6355], ["B", 0.5078, 0.6364, 0.7056], ["N", 0.2815, 0.8944, 0.8416], ["O", 0.2903, 0.1408, 0.9662], ["Hf", 0.1242, 0.7055, 0.7666], ["B", 0.0486, 0.2143, 0.8329], ["N", 0.6937, 0.2803, 0.9628], ["O", 0.8575, 0.1351, 0.6098], ["O", 0.951, 0.0739, 0.8259], ["B", 0.5569, 0.523, 0.9348], ["B", 0.5891, 0.1345, 0.9505], ["O", 0.2445, 0.2401, 0.714], ["O", 0.0719, 0.4927, 0.7752], ["B", 0.5955, 0.8222, 0.6321]]}, "definitions": "The barrier for holes is the channel's valence edge less the insulator's, and that for electrons is the insulator's conduction edge less the channel's. By our own rule, the glass's valence edge passes over one filled level for every 20 anions, which in oxides usually puts it 0.2 to 0.7 eV under the highest, and with nitrogen can put it further. Its conduction edge passes over up to as many empty levels that are spread over fewer than ten atoms.", "run_times": ["r²SCAN and HSE06 on the channel's crystal (8 atoms): 8 s on 16 vCPUs (Intel Xeon).", "melt, quench and vibrations of the glass with PET-MAD, 6 runs (134 atoms): 1,932 to 4,497 s each on 4 vCPUs (AMD EPYC, Intel Xeon).", "r²SCAN relaxation of the glass in the DFT code, 6 runs (134 atoms): 381 to 824 s each on 16 vCPUs (AMD EPYC, Intel Xeon).", "levels of the glass in the DFT code, once with HSE06 and twice with dielectric-dependent PBE0, 6 runs (134 atoms): 260 to 467 s each on 16 vCPUs (AMD EPYC).", "melt and quench of the insulator on the channel with PET-MAD, 10 runs (305 atoms): 695 to 1,688 s each on 16 vCPUs (AMD EPYC, Intel Xeon).", "r²SCAN relaxation of the stack in the DFT code, 10 runs (401 atoms): 182 to 498 s each on 16 vCPUs (AMD EPYC, Intel Xeon)."]}